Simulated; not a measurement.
{"formula": "Ta2NbSe2S4", "space_group": "Cm", "property": "magnetic ground state among collinear orders", "method": {"name": "r²SCAN+rVV10", "program": "dft", "known_error": "On metals with no moment on V to Ni or in an f shell in our tests, it told rightly whether a magnet has a net moment or is an antiferromagnet in 4 of 7, gave moments to 7 of 18 that have no magnetic order, and made weak magnets' moments several times too large. Its competing phases and elements may have used one too. Put on one zero, their energies agreed within 0.13 meV per atom in nine of ten, but about one magnetic run in fifty ended in another state."}, "notes": ["The moments are spins alone, and a site's is that within a sphere whose radius is about 0.4 of its atom's shortest bond.", "The values with spin–orbit coupling rest on a further run, with no atom moved and the spins started along c. All the others leave it out.", "r²SCAN+rVV10 can give a metal moments that are too large, or that the real one lacks, and can choose the wrong order."], "caution": "Some of these results are doubtful; see the notes after them.", "structure": {"cell": {"a": 5.86, "b": 10.085, "c": 6.59, "beta": 106.95}, "sites": [["Ta", "4b", 0, 0.1649, 0], ["Nb", "2a", 0.4952, 0, 0.0012], ["Se", "4b", 0.2549, 0.3323, 0.2725], ["S", "2a", 0.0797, 0, 0.7527], ["S", "2a", 0.242, 0, 0.2467], ["S", "4b", 0.0871, 0.3323, 0.7606]], "relaxed_in": "r²SCAN+rVV10", "starting_structure": "a calculated one, made by putting other elements into a structure from the Materials Project or the Crystallography Open Database and relaxing it with the learned potential PET-OMat"}, "values": {"magnetic_order": "antiferromagnetic", "kind_of_order_is_decided_in_this_method": true, "net_moment_μB_per_formula_unit": 0.0, "site_moments_μB": {"Ta": [0.12, -0.12], "Nb": [0.53, -0.53]}, "with_spin_orbit": {"sizes_of_spin_moments_μB": {"Nb": 0.51}}, "without_it_on_the_same_k_points": {"sizes_of_spin_moments_μB": {"Nb": 0.53}}, "list_of_orders": [{"order": "the ground state's order (spins opposed in 2/3 of the Nb–Nb pairs at 5.85 Å, none at 6.58 Å and none at 7.41 Å)", "energy_meV_per_magnetic_atom": -17.4}, {"order": "spins opposed in 2/3 of the Nb–Nb pairs at 5.85 Å, all at 6.58 Å and none at 7.41 Å", "energy_meV_per_magnetic_atom": -16.2}, {"order": "spins opposed in 2/3 of the Nb–Nb pairs at 5.85 Å, none at 6.58 Å and all at 7.41 Å", "energy_meV_per_magnetic_atom": -16.2}, {"order": "parallel spins (0.3 μB on Ta)", "energy_meV_per_magnetic_atom": 0}]}, "ground_state": {"method": "r²SCAN+rVV10", "program": "dft", "energy_above_hull_meV_per_atom": 12}, "notes_on_the_results": {"notes": ["By their coarse meshes of k-points, the list's energies can be several meV off.", "Spins are opposed in all of the Nb–Nb pairs at 5.83 Å and in none at 5.86 Å. The spins form alternating (010) layers, 5.0 Å apart.", "This is the lowest state found from 12 collinear starts. The list's distances and energies, per Nb, are from rougher runs with fewer k-points, on the structure relaxed from parallel spins. With the two compared states relaxed and with the full k-points, this state lies 16.2 meV per Nb below parallel spins. The list leaves out further states, from −13.3 up.", "Spin–orbit coupling takes the ground state's density of states at the Fermi level from 0.22 to 0.28 per eV per atom."]}}